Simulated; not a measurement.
{"formula": "BaMnSe2", "space_group": "P2_1/c", "property": "Bader charges", "method": {"name": "r²SCAN+rVV10, with Bader's analysis of the density", "program": "our DFT code", "known_error": "In our tests on over 100 crystals, our DFT code's and VASP's mean charges of an element differed by 0.01 e in the median, and by about 0.3 e at most, in perchlorates, where our DFT code's match a calculation with all the electrons."}, "notes": ["Sites are numbered by element in the order of the structure's list, and are given only where an element's atoms differ by 0.05 e or more.", "A Bader charge is not an oxidation state: in a salt it's usually smaller, and in an alloy it also counts how the atoms share the space.", "Our own script averages the atoms' charges, and gives any maximum of the density on a bond between two like atoms of a non-metal or metalloid to those atoms.", "The remaining notes are on the crystal's structure and ground state.", "Without a U, the gap in r²SCAN+rVV10 of a compound with moments on an open d shell can be several times too narrow.", "r²SCAN+rVV10 can choose the wrong magnetic order, or give one to a crystal that really has none."], "values": {"mean_charges_e": {"Ba": 1.44, "Mn": 1.08, "Se": -1.26}, "charges_of_unlike_sites_e": {"Se1": -1.29, "Se2": -1.23}, "mean_basin_volumes_Å3": {"Ba": 28.4, "Mn": 15.6, "Se": 39.7}}, "structure": {"cell": {"a": 7.97, "b": 7.75, "c": 8.076, "beta": 97.3}, "sites": [["Ba", "4e", 0.1549, 0.0706, 0.2726], ["Mn", "4e", 0.4005, 0.6775, 0.1094], ["Se", "4e", 0.1064, 0.7423, 0.513], ["Se", "4e", 0.4405, 0.1528, 0.653]], "relaxed_in": "r²SCAN+rVV10", "starting_structure": "a calculated one from the Alexandria database"}, "ground_state": {"method": "r²SCAN+rVV10", "program": "our DFT code", "energy_above_hull_meV_per_atom": 88, "magnetic_order": "antiferromagnetic"}, "run_times": {"this_property": ["Our DFT code, r²SCAN+rVV10 single point with Bader charges (32 atoms, 40 k-points, spin-polarised): 99 s on 16 vCPUs (AMD EPYC)."]}}